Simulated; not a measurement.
{"formula": "C12H12BrPS", "space_group": "P-1", "property": "orbital make-up of the electronic states", "method": {"name": "r²SCAN+rVV10, with Löwdin's projections of the states", "program": "our DFT code", "known_error": "In our tests on 61 crystals, our DFT code and VASP agreed within 0.05 eV on a centre and 1 point on a share nine times in ten, but another choice of orbitals often changes a share by 10 to 60% of itself, and typically moves a centre by 0.1 eV, or by 0.3 for an early metal's d and 0.7 for a metal's p."}, "notes": ["Our DFT code projects the states on free atoms' orbitals, made orthogonal by Löwdin's method, and our own script averages over energy, so counts and shares are approximate.", "A shell's centre is the mean energy of the middle 80% of its filled states, over all its element's atoms, and its marks are the means around their 10% and 90% points. Its count includes its share of the bonds, so a formally empty shell has one too.", "Energies are from the valence-band top, and states are counted down to −12 eV, or −17 for C 2p, P 3p, S 3p and Br 4p. A shell may have gaps between its marks, so its centre is a mean and needn't be a level. Weight in a distant band can pull a mark far out, and the centre too.", "The shares of the highest filled and the lowest empty state are means over any states that are degenerate with them. Those within 0.3 eV can differ, since a flatter band nearby can outweigh that state.", "The rest of the states lies in shells that aren't named, such as most elements' outer s, or in no orbital, as between the atoms.", "These states are calculated without spin–orbit coupling, which would split Br 4p.", "The remaining notes are on the crystal's structure and ground state.", "In a crystal of molecules, the gap in r²SCAN+rVV10 was typically 35 to 45% narrower than by G₀W₀ in our tests."], "structure": {"cell": {"a": 7.362, "b": 7.484, "c": 11.861, "alpha": 94.87, "beta": 98.17, "gamma": 110.43}, "sites": [["C", "2i", 0.0181, 0.2274, -0.0174], ["C", "2i", 0.0589, 0.6967, 0.933], ["C", "2i", 0.0653, 0.4236, 0.1641], ["C", "2i", 0.1538, 0.7823, 0.5369], ["C", "2i", 0.22, 0.2716, -0.005], ["C", "2i", 0.2381, 0.0704, 0.3694], ["C", "2i", 0.258, 0.7578, 0.4416], ["C", "2i", 0.2688, 0.4683, 0.1764], ["C", "2i", 0.3033, 0.904, 0.3608], ["C", "2i", 0.3186, 0.6096, 0.4205], ["C", "2i", 0.3459, 0.3922, 0.0919], ["C", "2i", 0.404, 0.8617, 0.2829], ["H", "2i", 0.0046, 0.4843, 0.2289], ["H", "2i", 0.0043, 0.7719, 0.5014], ["H", "2i", 0.0796, 0.8664, 0.0931], ["H", "2i", 0.077, 0.0193, 0.3455], ["H", "2i", 0.1457, 0.6725, 0.5928], ["H", "2i", 0.2776, 0.1456, 0.4576], ["H", "2i", 0.2162, 0.7276, 0.9444], ["H", "2i", 0.2273, 0.9248, 0.5884], ["H", "2i", 0.2794, 0.2131, 0.9288], ["H", "2i", 0.3018, 0.4942, 0.4722], ["H", "2i", 0.3022, 0.1719, 0.3122], ["H", "2i", 0.504, 0.4282, 0.103], ["P", "2i", 0.4358, 0.6355, 0.298], ["S", "2i", 0.2923, 0.3541, 0.6858], ["Br", "2i", 0.5031, 1.0066, 0.1696]], "relaxed_in": "r²SCAN+rVV10", "starting_structure": "a measured one from the Crystallography Open Database"}, "values": {"filled_shells": {"C 2p": {"electrons_per_atom": 3.1, "centre_eV": null, "lower_mark_eV": null, "upper_mark_eV": -1.1}, "H 1s": {"electrons_per_atom": 0.7, "centre_eV": -5.4, "lower_mark_eV": -9.7, "upper_mark_eV": -3.0}, "P 3p": {"electrons_per_atom": 2.6, "centre_eV": null, "lower_mark_eV": null, "upper_mark_eV": -2.8}, "S 3p": {"electrons_per_atom": 4.7, "centre_eV": -1.21, "lower_mark_eV": -4.6, "upper_mark_eV": -0.2}, "Br 4p": {"electrons_per_atom": 5.0, "centre_eV": -2.82, "lower_mark_eV": -6.3, "upper_mark_eV": -1.1}}, "shares_within_0.3_eV_of_the_valence_band_top_percent": {"C 2p": 60, "S 3p": 26, "Br 4p": 10, "H 1s": 3, "the rest": 2}, "shares_within_0.3_eV_of_the_conduction_band_bottom_percent": {"C 2p": 75, "S 3p": 7, "H 1s": 4, "P 3p": 4, "Br 4p": 3, "the rest": 7}, "shares_of_the_highest_filled_state_percent": {"C 2p": 56, "S 3p": 30, "Br 4p": 9, "H 1s": 2, "the rest": 2}, "shares_of_the_lowest_empty_state_percent": {"C 2p": 75, "S 3p": 7, "P 3p": 4, "H 1s": 4, "Br 4p": 3, "the rest": 7}}, "ground_state": {"method": "r²SCAN+rVV10", "program": "our DFT code", "energy_above_hull_meV_per_atom": 179, "magnetic_order": "none"}, "notes_on_the_results": {"notes": ["Part of C 2p lies far down, among the s bands, which pull its lower mark down to −11.1 eV, and can pull its centre too, which comes out at −5.02 eV, so neither is given as a value.", "Part of P 3p lies far down, among the s bands, which pull its lower mark down to −12.8 eV, and can pull its centre too, which comes out at −6.43 eV, so neither is given as a value.", "The remaining notes are on the crystal's structure and ground state.", "Its volume ends 6% smaller than in the measured structure from which it began. The calculation leaves out thermal and zero-point expansion."]}, "run_times": {"this_property": ["Our DFT code, r²SCAN+rVV10 single point with density of states (54 atoms, 48 k-points, 320-point k-mesh for the density of states): 98 s on 16 vCPUs (AMD EPYC)."]}}